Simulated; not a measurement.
{"property": "binding of a point defect to a dislocation", "host": "SiC", "host_structure": "4H", "dislocation": "Frank partial of vacancy type", "burgers_vector": "1/4[0001], 2.52 Å long", "line": "⟨11-20⟩", "fault_plane": "(0001)", "core": "Si core", "form": "a bonding that a classical potential proposed, split or spread over 6 Å", "defect": "Ga in place of Si", "series": ["Substitutes for Si, and its vacancy, at the Frank partial of vacancy type (Si core) in 4H-SiC, by defect", "Ga in place of Si at the dislocations of 4H-SiC, by dislocation"], "definition": "The defect's energy in the perfect crystal less that at its best place found at the core, each over the same cell without it, so that a positive value means attraction. The defect is defined by the atoms added and removed, and may take any shape. The main value has the Fermi level at the middle of each method's own gap, and on each side the charge that HSE06 makes stable there, among those found. The cores' own bands keep their filling.", "cell": "A periodic cell of 720 atoms, 12.3 Å long along the line, has two straight dislocations of opposite sign, joined by a ribbon of Frank stacking fault. Each lies 16 Å from the nearest other, and the cell was strained to cancel its mean stress, except along the line. The two cores are chemically unlike. One dislocation takes the defect.", "method": "Plane-wave PAW DFT in our DFT code, at 0 K, with no vibrations or spin–orbit coupling. Every run has a cutoff of 330 eV (the middle of its fade, and below the program's default for many elements) and Gaussian smearing of 0.01 eV. r²SCAN relaxed the structures, at its own lattice. The values in HSE06 and a dielectric-dependent r²SCAN hybrid (15.1% exact exchange, which is 1/ε∞ in r²SCAN) are single points on those. Each supercell's energy follows our DFT code's search for lower electronic states, magnetic ones included. The reference is a perfect supercell of 768 atoms with the same length along the line. Forces are under 0.02 eV/Å, at the k-point (¼, ¼, ¼). Charged cells have Kumagai and Oba's correction, with r²SCAN's static permittivity (a mean of 10.0), and the two cells are aligned by the potential at the atoms farthest from the cores. A charge counts only where our own test finds its carriers bound to the defect, and not spread through the cell or along a core. A carrier that only a hybrid's own relaxation would trap is missed.", "search": "At the core the learned potential PET-MAD made 58 relaxations, from unlike sites and from random leaps. At each charge of the main search another learned potential relaxed 38 starts. DFT relaxed 20 structures: the lowest of those and some sites picked for their strain or bonding, and at other charges its own lowest and some with a bond opened. The perfect crystal was searched likewise, with 6 in DFT.", "known_errors": "This kind of calculation missed its small check against measurements. In Si, r²SCAN binds neutral O 44% and neutral B 90% more strongly than measured, and neutral Au 53% more weakly, though measurements average over sites. A weaker check of sites, mostly against images of nitride alloys, passed with 9 of 10: in eight cases in GaN, AlN and diamond (four from one experiment) r²SCAN puts the solute on the observed side of the core, as its size alone would, and in GaN it picks the dislocation that gathers more Al, but not the one that gathers more Mg. Binding energies in other hosts, and the charge levels, are unchecked. In 15 repeats, a cell with 1.8 times the atoms changed r²SCAN's binding by 0.025 eV (3%) on average, and by up to 0.08 eV (20%) for a charged dopant in GaAs. In 5, a longer line changed it by 0.016 eV (1%) on average. In 29 random cases, two searches from different seeds, one twice as wide and neither with exchanges of atoms, gave main values within 0.05 eV in 25. For a vacancy and an interstitial in SiC they differed by 0.6 and 0.7 eV (19 and 66%). In 6 cases the energy at some charge differed by over 0.1 eV, so the other charges and the levels are less sure. On 67 bindings in 14 semiconductors, r²SCAN in VASP differed by 0.024 eV (2%) on average, and at most by 0.18 eV (43%), for Cu in InP. That leaves out five in which VASP ended in another spin state, and those in which it gave no value. In 58 tests of r²SCAN, PBEsol and RPBE on small cells, these settings gave forces within 0.5% of those at 600 eV with the default cores.", "doubts": ["Some of these results are doubtful; see the notes after them."], "charge": {"at_the_core": 0, "in_the_perfect_crystal": -1}, "binding_energy_eV": {"r²SCAN": 1.0, "HSE06": 1.15, "dielectric-dependent r²SCAN hybrid": 1.08}, "agreement": "All find attraction. They span 0.15 eV, or 14% of their mean size.", "by_charge": {"+3": {"r²SCAN at the core": "changes the other dislocation's bonds, probably by passing carriers to it", "r²SCAN in the perfect crystal": "not calculated"}, "+1": {"r²SCAN at the core": "3 C at 1.98–2.03 Å, 0.0 μB", "r²SCAN in the perfect crystal": "leaves holes in a band"}, "0": {"r²SCAN at the core": "3 C at 1.98–2.03 Å, 1.0 μB", "r²SCAN in the perfect crystal": "4 C at 1.99–2.01 Å, 1.0 μB", "binding_eV": {"r²SCAN": 2.18, "HSE06": 2.55}}, "−1": {"r²SCAN at the core": "3 C at 1.98–2.04 Å, 0.0 μB", "r²SCAN in the perfect crystal": "4 C at 2.00 Å, 0.0 μB", "binding_eV": {"r²SCAN": 0.73, "HSE06": 0.77}}}, "charge_levels": {"about": "Transitions between the charges that count, in eV above the perfect crystal's valence edge, so with no shallow, hydrogen-like ones. HSE06 has only the charges that r²SCAN makes stable in or near its gap, at the core or in the crystal. The core's are given only within the window in which the clean core stays neutral, as judged by the clean array's bands and by opening a bond to trap two carriers.", "r²SCAN": {"crystal's_gap": 2.61, "in_the_perfect_crystal": {"0/−1": 0.13}, "window": [0.57, 1.74], "at_the_core": {"+1/0": 0.94, "0/−1": 1.58}, "binding_eV_with_the_Fermi_level_at_the_window's_ends": [2.11, 0.73]}, "HSE06": {"crystal's_gap": 3.14, "in_the_perfect_crystal": {"0/−1": 0.18}, "window": [0.59, 2.27], "at_the_core": {"+1/0": 1.38, "0/−1": 1.95}, "binding_eV_with_the_Fermi_level_at_the_window's_ends": [2.92, 0.77]}}, "by_place": {"about": "r²SCAN's binding at each unlike place that it relaxed, with the charge −1 there and in the perfect crystal. The crystal has hexagonal and cubic sites, and the reference is the lower, so a place of the other sort includes their difference.", "columns": ["x from the core's middle (Å)", "y", "the clean site's volume (% over the crystal's)", "nearest atoms", "binding (eV)"], "rows": [[2.2, 0.9, 13.7, "3 C at 1.98–2.04 Å", 0.73], [2.9, -2.0, 13.1, "4 C at 2.03–2.17 Å", 0.71], [1.9, 0.8, 13.7, "4 C at 2.04–2.13 Å", 0.64], [-0.8, 1.6, 11.2, "3 C at 1.96–2.06 Å", 0.4], [-1.0, -0.8, 12.9, "3 C + 1 Si at 1.98–2.28 Å", -0.01], [-8.5, -8.2, 0.4, "4 C at 1.99–2.00 Å", -0.05, "between the dislocations"], [0.3, -2.6, 15.4, "3 C + 1 Si at 1.97–2.26 Å", -0.16], [-1.4, -5.4, -5.7, "4 C at 1.93–1.99 Å", -0.48]]}, "structures_in_r²SCAN": {"about": "Of the main states. Atoms are given in Å from the guest, with z along the line, and at the core y normal to (0001). The crystal's nearest neighbours are 1.89 Å apart. A Löwdin charge depends on its basis, and suits only a comparison of the two places.", "clean_core": {"period_ang": 3.08, "in_6.16_ang_of_line": {"rings_of_3_4_5_or_7_atoms": {"5": 6, "7": 10}, "atoms_without_their_four_usual_neighbours": {"Si bonded to 3 C and 1 Si": 8}}, "shortest_and_longest_bonds_ang": {"Si–C": [1.82, 2.07], "Si–Si": [2.26, 2.51]}, "least_and_greatest_bond_angle_deg": [85, 136]}, "at_the_core": {"ang_from_the_core's_middle": 2.4, "side": "away from the extra half-plane (stretched)", "clean_site's_Voronoi_volume_percent_over_the_crystal's": 13.7, "clean_site's_neighbours": {"C": 4}, "electron's_potential_energy_at_the_clean_site_over_the_far_atoms'_eV": -0.33, "nearest_atoms": "3 C at 1.98–2.03 Å", "ang_off_its_site": 0.34, "host_atoms_that_moved_over_0.3_bonds": 2, "Lowdin_charge_e": 0.59, "moment_added_to_the_cell_muB": 1.0, "atoms": ["Ga 0.00 0.00 0.00", "C 0.65 -0.92 1.63", "C 0.62 -0.91 -1.64", "C -0.17 2.03 0.01", "Si 2.51 -0.24 1.55", "Si 2.50 -0.24 -1.57", "Si 1.69 2.46 0.01", "Si -0.25 -0.07 3.08", "Si -0.30 -0.06 -3.10", "Si -0.97 2.76 -1.54", "Si -0.96 2.76 1.57", "Si 0.68 -2.91 -1.55", "Si 0.69 -2.91 1.56"]}, "in_the_perfect_crystal": {"nearest_atoms": "4 C at 2.00 Å", "ang_off_its_site": 0.0, "host_atoms_that_moved_over_0.3_bonds": 0, "Lowdin_charge_e": 0.53, "moment_added_to_the_cell_muB": 0.0, "charge_correction_eV": 0.08, "atoms": ["Ga 0.00 0.00 0.00", "C -0.94 -0.67 -1.63", "C -0.94 -0.67 1.63", "C 1.88 -0.67 0.00", "C 0.00 2.00 0.00", "Si -0.02 -0.01 3.08", "Si -0.02 -0.01 -3.08", "Si 2.68 -0.01 1.53", "Si -2.66 -0.01 1.55", "Si 2.68 -0.01 -1.53", "Si -2.66 -0.01 -1.55", "Si 1.77 2.53 0.00", "Si -0.88 2.53 1.53", "Si -0.88 2.53 -1.53", "Si 1.79 -2.51 0.00", "Si -0.90 -2.51 1.55", "Si -0.90 -2.51 -1.55"]}}, "notes_on_the_results": {"doubts": ["With the guest replaced by Si again, the dislocation relaxed up to 0.34 eV below the clean cell in r²SCAN. In every method such a fall is taken off the binding of each state whose core has changed in that way, which for the main one is 0.34 eV in r²SCAN, 0.34 eV in HSE06 and 0.41 eV in the dielectric-dependent r²SCAN hybrid. A state that is only about halfway there is unsure by the whole fall, and a level includes any difference between its two charges' falls."]}, "run_times": ["r²SCAN relaxation of the host alone in the dipole's cell, with a search for lower electronic states, in our DFT code (720 atoms): 504 s on 16 vCPUs (AMD EPYC).", "a search of a defect's sites and shapes, with the learned potential PET-MAD, 2 runs (720 to 768 atoms): 250 to 268 s each on 16 vCPUs (AMD EPYC).", "r²SCAN relaxation of the defect in the dipole's cell, with a search for lower electronic states, in our DFT code, 20 runs (720 atoms): 24 to 79 s each on one H100.", "relaxations with a learned potential, and not DFT, 7 runs (720 to 768 atoms): 4 to 21 s each on one shared H100.", "r²SCAN relaxation of the host after the guest has left, in the dipole's cell, with a search for lower electronic states, in our DFT code, 5 runs (720 atoms): 25 to 51 s each on one H100.", "HSE06 single point of the defect in the dipole's cell, with a search for lower electronic states, in our DFT code, 4 runs (720 atoms): 44 to 51 s each on one H100.", "HSE06 single point of the host alone in the dipole's cell, with a search for lower electronic states, in our DFT code (720 atoms): 39 s on one H200.", "HSE06 single point of the host after the guest has left, in the dipole's cell, with a search for lower electronic states, in our DFT code (720 atoms): 42 s on one H100.", "r²SCAN relaxation of carriers that the clean core traps, in the dipole's cell, with a search for lower electronic states, in our DFT code, 2 runs (720 atoms): 547 to 781 s each on 16 vCPUs (AMD EPYC).", "HSE06 single point of carriers that the clean core traps, in the dipole's cell, with a search for lower electronic states, in our DFT code (720 atoms): 39 s on one H200.", "dielectric-dependent r²SCAN hybrid single point of the defect in the dipole's cell, with a search for lower electronic states, in our DFT code (720 atoms): 67 s on one H100.", "dielectric-dependent r²SCAN hybrid single point of the host alone in the dipole's cell, with a search for lower electronic states, in our DFT code (720 atoms): 57 s on one H200.", "dielectric-dependent r²SCAN hybrid single point of the host after the guest has left, in the dipole's cell, with a search for lower electronic states, in our DFT code (720 atoms): 57 s on one H100.", "r²SCAN relaxation of the host alone in the perfect supercell, with a search for lower electronic states, in our DFT code (768 atoms): 617 s on 16 vCPUs (AMD EPYC).", "r²SCAN relaxation of the defect in the perfect supercell, with a search for lower electronic states, in our DFT code, 6 runs (768 atoms): 25 to 50 s each on one H100.", "HSE06 single point of the defect in the perfect supercell, with a search for lower electronic states, in our DFT code, 2 runs (768 atoms): 50 to 84 s each on one H100.", "HSE06 single point of the host alone in the perfect supercell, with a search for lower electronic states, in our DFT code (768 atoms): 44 s on one H200.", "dielectric-dependent r²SCAN hybrid single point of the defect in the perfect supercell, with a search for lower electronic states, in our DFT code (768 atoms): 65 s on one H100.", "dielectric-dependent r²SCAN hybrid single point of the host alone in the perfect supercell, with a search for lower electronic states, in our DFT code (768 atoms): 69 s on one H200."]}